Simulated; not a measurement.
{"title": "H(g) + H* → H₂(g), at a surface Si atom on H-covered Si(001)-2×1", "sort": "abstraction by a radical", "process": "epitaxy on Si from the vapour, or its doping, pretreatment or contamination", "equation": "H(g) + H* → H₂(g)", "surface": "H-covered Si(001)-2×1: rows of dimers, eight to a cell. Each dangling bond bears H. The site is a surface Si atom. In the equation, * marks a group on the surface.", "molecules": ["atomic hydrogen"], "series": [{"series": "abstraction by a radical, as the reaction changes (crystal: Si; face: (001)-2×1; cover of the other sites: H; at a surface Si atom)", "what_changes": "the reaction", "here": "H(g) + H* → H₂(g)"}, {"series": "abstraction by a radical, as the crystal changes (reaction: H(g) + H* → H₂(g); face: (001)-2×1; cover of the other sites: H)", "what_changes": "the crystal", "here": "Si, at a surface Si atom"}, {"series": "abstraction by a radical, as the crystal changes (reaction: H(g) + H* → H₂(g); face: (001)-2×1; cover of the other sites: H; strain: that of growth on Si; at a surface Si atom)", "what_changes": "the crystal", "here": "Si"}, {"series": "abstraction by a radical, as the face changes (reaction: H(g) + H* → H₂(g); crystal: Si; cover of the other sites: H)", "what_changes": "the face", "here": "(001)-2×1, at a surface Si atom"}, {"series": "abstraction by a radical, as the site's atoms change (reaction: H(g) + H* → H₂(g); crystal: Si; face: (001)-2×1; cover of the other sites: H)", "what_changes": "the site's atoms", "here": "at a surface Si atom"}, {"series": "abstraction by a radical, as the strain changes (reaction: H(g) + H* → H₂(g); crystal: Si; face: (001)-2×1; cover of the other sites: H; at a surface Si atom)", "what_changes": "the strain", "here": "none"}, {"series": "abstraction by a radical, as a guest atom changes (reaction: H(g) + H* → H₂(g); crystal: Si; face: (001)-2×1; cover of the other sites: H; at a surface Si atom)", "what_changes": "a guest atom", "here": "none"}], "method": {"slab": "The slab has 7 atomic layers, and was built at the bulk's r²SCAN+rVV10 lattice constants. Its lowest two layers are held, as is the underside's ending of H. The top's reconstruction and cover were chosen, and weren't tested against others. For this record DFT relaxed all but the 64 held atoms of the slab's 160 (Si₁₁₂H₄₈), in a periodic cell of 15.37 by 15.37 Å at 90° (2.36 nm²) that is 25 Å high.", "dft": "Plane-wave PAW DFT in our DFT code, with a cutoff of 510 eV (around which the plane waves fade out), the single k-point (0.25, 0.25), Gaussian smearing of 0.02 eV and a dipole correction. Each gas is one molecule in a box, at the same cutoff. Structures were converged on r²SCAN+rVV10's own forces, to 0.03 eV/Å unless a doubt says otherwise, by our optimiser, in which a learned potential only chooses the next point. Each energy is then a single point with a search for lower electronic states, magnetic ones included. The values in HSE06-D3(BJ), rev-vdW-DF2, RPBE and ωB97M-V are such single points on r²SCAN+rVV10's structures, and not those methods' own minima or saddles. RPBE has no dispersion term, so can put a state that dispersion binds, as it does a large adsorbed molecule, far too high.", "search": "Paths were searched with the potential PET-MAD (PET-MAD-S 1.6, learned from r²SCAN without spin), with D3(BJ) added. From 1 choice of reacting atoms it relaxed 80 poses with the bonds half made, tried to climb from 3 of them to saddles, and drove the bonds from 10 other starts, and found 10 paths, repeats included. One of the lowest paths was then tried in DFT. A lower path, or another reaction altogether, may exist. Any barrier between the gas and the path's start wasn't searched for in DFT.", "clusters": "A value “on a cluster” is the slab's in ωB97M-V, plus the named method's less ωB97M-V's on H11Si4, which is cut from each structure around the reacting atoms, with H on its 8 cut bonds. A gas is its own cluster. Those runs are our DFT code's, all-electron and scalar-relativistic, with the functionals in x2c-TZVPPall with added diffuse functions, and with no counterpoise correction. CCSD(T) is on restricted Hartree–Fock orbitals, with a frozen core and frozen natural orbitals, in x2c-TZVPPall, and MP2 adds the step to x2c-QZVPPall with diffuse functions, without extrapolating. Whatever the cluster leaves out, such as most of a molecule's binding by dispersion, stays the hybrid's. As a test of the cut, the change from r²SCAN+rVV10 to ωB97M-V in the reaction energy differs by 0.01 eV between cluster and slab, or 1% of that value.", "zero_point_terms": "They are harmonic, from the vibrations of 7 atoms at and around the reacting bonds, with all the others held. Each is for r²SCAN+rVV10's own states, and needn't suit a method whose value is between others.", "warnings": "The optimiser's points go through the program's interface for dynamics, which can warn of a trajectory's energy whenever the search jumps to an unrelated structure. A real change of electronic state at a given structure shows against its single point, and is then listed as a doubt."}, "known_errors": ["This sort of step missed our check against measurements. Against 3 measured activation energies for an H atom to take hydrogen from silicon or diamond, with zero-point terms added and the lowest of our mechanisms for each, r²SCAN+rVV10 was off by 0.15 eV on average (131% of their mean size), and too low in each. Most of that error is diamond's, as silicon has almost no barrier.", "In 94 random steps of this kind, a second search with two to four times the tries found a path more than 0.1 eV lower, or one with no barrier, in 6, where barriers averaged 1.0 eV. Six slower ones hadn't ended, and neither search can find a mechanism that wasn't among its routes.", "On our structures, mostly of non-metals, VASP's single points repeated 133 of r²SCAN+rVV10's barriers to 0.008 eV on average (1% of their mean size), and 159 reaction energies to 0.012 eV (1%). A finer k-mesh moved such values by under 0.01 eV on average (under 1%), and by 0.17 eV at most.", "Energies are electronic ones, extrapolated to no smearing, with no zero-point, thermal or entropy terms and no spin–orbit coupling. They hold for this slab and coverage, and the slab's size wasn't varied for this case."], "reacting_bonds": {"site_and_mechanism": "the radical bonds to the H atom", "bonds_to_form": ["H161–H159"], "bonds_to_break": ["Si11–H159"]}, "outcome": "No barrier was found along this path. DFT followed it downhill to the reacted state. It starts 0.03 eV below the reactants apart, with the gas's nearest atom 2.4 Å from one of the surface's.", "values": [{"quantity": "barrier from the path's start to its end", "definition": "No saddle was found, in r²SCAN+rVV10. The other methods didn't test that.", "eV": {"r²SCAN+rVV10": 0.0}}, {"quantity": "reaction energy", "definition": "The energy of the products apart less that of the reactants apart. It's negative where the step releases energy. The surface after was relaxed from this path's end, and may not be in its lowest form.", "eV": {"r²SCAN+rVV10": -1.16, "CCSD(T) on a cluster": -1.04, "HSE06-D3(BJ)": -1.08, "rev-vdW-DF2": -1.28, "RPBE": -1.22, "ωB97M-V": -0.99}, "agreement": "The slab's 4 methods with dispersion agree on the sign, and span 0.29 eV, or 25% of r²SCAN+rVV10's value. RPBE, without dispersion, has the same sign as r²SCAN+rVV10.", "zero_point_term_to_add_eV": {"r²SCAN+rVV10": 0.06}}, {"quantity": "reaction energy before anything leaves", "definition": "The energy of the path's end less that of the reactants apart.", "eV": {"r²SCAN+rVV10": -1.19, "CCSD(T) on a cluster": -1.08, "HSE06-D3(BJ)": -1.13, "rev-vdW-DF2": -1.32, "RPBE": -1.22, "ωB97M-V": -1.02}, "agreement": "The slab's 4 methods with dispersion agree on the sign, and span 0.30 eV, or 25% of r²SCAN+rVV10's value. RPBE, without dispersion, has the same sign as r²SCAN+rVV10.", "zero_point_term_to_add_eV": {"r²SCAN+rVV10": 0.1}}, {"quantity": "desorption energy of what leaves", "definition": "The energy of the products apart less that of the path's end. It includes the surface's relaxation afterwards, and no barrier to it was searched for.", "eV": {"r²SCAN+rVV10": 0.02, "CCSD(T) on a cluster": 0.03, "HSE06-D3(BJ)": 0.05, "rev-vdW-DF2": 0.04, "RPBE": 0.0, "ωB97M-V": 0.03}, "agreement": "The slab's 4 methods with dispersion agree on the sign, and span 0.03 eV.", "zero_point_term_to_add_eV": {"r²SCAN+rVV10": -0.04}}], "states": {"about": "All of these are r²SCAN+rVV10's, unless a key names another method. An atom's number is its place in the cell, and a bonded neighbour is any atom within about 1.3 times the sum of the covalent radii, which at a saddle can be a mere contact. Energies count from the surface before the step, with any arriving gas far away. Stiff vibrations are the harmonic ones above 1300 cm⁻¹, of the atoms around the reacting bonds alone. Bader's charges are left out where their basins were doubtful, and on a slab with covalent bonds between like atoms, where their signs can mislead. Löwdin's are on another scale, and are too positive by the electrons that their orbitals miss, as their mean shows. Atoms' moments are Hirshfeld's. A slab's gap and edges are those of the whole thin slab at its k-points, surface states and underside included, so they aren't the material's own. Those points omit Γ, so they can overstate even the slab's gap, and serve only to compare states. Where a molecule has no bound empty level, its LUMO is a state of its box. The dipole is the whole cell's, and is positive where its positive end is on top.", "in_order": [{"state": "the surface before the step", "is": "a minimum", "lengths_Å": {"Si11–H159": 1.49}, "stiff_vibrations_per_cm": [2154, 2161], "bonded_neighbours_Å": {"Si11": "H159 1.49, Si27 2.36, Si23 2.36, Si12 2.41", "H159": "Si11 1.49"}, "loewdin_charges_e": {"Si11": 0.15, "H159": -0.04, "mean of all atoms": 0.04}, "gap_eV": {"r²SCAN+rVV10": 1.98, "HSE06-D3(BJ)": 2.43}, "band_edges_from_the_vacuum_eV": {"r²SCAN+rVV10": {"highest_filled": -5.37, "lowest_empty": -3.4}, "HSE06-D3(BJ)": {"highest_filled": -5.62, "lowest_empty": -3.19}}, "dipole_e_Å": 0.21}, {"state": "the arriving gas", "is": "an atom of H", "bonded_neighbours_Å": {"H161": "none"}, "loewdin_charges_e": {"H161": 0.0, "mean of all atoms": 0.0}, "moments_muB": {"molecule": 1.0, "H161": 1.0}}, {"state": "the path's start", "is": "no minimum, but the point from which DFT's free relaxation began, as the potential's search placed it", "energy_eV": -0.03, "lengths_Å": {"H161–H159": 2.38, "Si11–H159": 1.5}}, {"state": "the path's end", "is": "a minimum", "energy_eV": -1.19, "lengths_Å": {"H161–H159": 0.74, "Si11–H159": 3.37}, "stiff_vibrations_per_cm": [2161, 4393], "bonded_neighbours_Å": {"Si11": "Si23 2.34, Si27 2.34, Si12 2.40", "H159": "H161 0.74", "H161": "H159 0.74"}, "loewdin_charges_e": {"Si11": 0.02, "H159": 0.03, "H161": 0.04, "mean of all atoms": 0.04}, "moments_muB": {"cell": 1.0, "Si11": 0.58}, "gap_eV": {"r²SCAN+rVV10": 1.23, "HSE06-D3(BJ)": 1.54}, "dipole_e_Å": 0.2}, {"state": "the surface after the step", "is": "a minimum", "stiff_vibrations_per_cm": [2160], "bonded_neighbours_Å": {"Si11": "Si27 2.34, Si23 2.34, Si12 2.40"}, "loewdin_charges_e": {"Si11": 0.02, "mean of all atoms": 0.04}, "moments_muB": {"cell": 1.0, "Si11": 0.6}, "gap_eV": {"r²SCAN+rVV10": 1.23, "HSE06-D3(BJ)": 1.56}, "band_edges_from_the_vacuum_eV": {"r²SCAN+rVV10": {"highest_filled": -5.11, "lowest_empty": -3.87}, "HSE06-D3(BJ)": {"highest_filled": -5.29, "lowest_empty": -3.73}}, "dipole_e_Å": 0.2}, {"state": "the leaving gas", "is": "a molecule of H₂", "lengths_Å": {"H161–H159": 0.74}, "stiff_vibrations_per_cm": [4429], "bonded_neighbours_Å": {"H159": "H161 0.74", "H161": "H159 0.74"}, "loewdin_charges_e": {"H159": 0.04, "H161": 0.04, "mean of all atoms": 0.04}, "homo_lumo_gap_eV": {"r²SCAN+rVV10": 10.91, "HSE06-D3(BJ)": 11.49}}]}, "structures": {"about": "Positions in Å of the reacting groups and the atoms that hold them, with the vacuum along +z. The slab is periodic in its plane, so two bonded atoms may be printed a cell apart. The minima and saddles are r²SCAN+rVV10's.", "the path's start": "Si11 8.40 7.69 14.99; Si12 10.81 7.69 14.99; Si23 7.80 5.77 13.77; Si27 7.80 9.61 13.77; H159 7.88 7.69 16.39; H161 7.57 7.60 18.75", "the path's end": "Si11 8.43 7.69 14.93; Si12 10.82 7.69 14.98; Si23 7.79 5.76 13.77; Si27 7.79 9.62 13.77; H159 6.73 7.75 17.85; H161 6.42 7.75 18.52"}, "run_times": ["relaxations with the learned potential PET-MAD and D3(BJ) (160 atoms): 26 s on 8 vCPUs (AMD EPYC).", "search for the step's paths with the learned potential PET-MAD and D3(BJ) (161 atoms): 469 s on 16 vCPUs (AMD EPYC).", "r²SCAN+rVV10 relaxation in our DFT code, with the learned potential PET-MAD choosing the steps, 2 runs (159 to 160 atoms): 40 to 186 s each on 16 vCPUs (AMD EPYC).", "r²SCAN+rVV10 single point in our DFT code, with a search for lower electronic states, 4 runs (159 to 161 atoms): 107 to 193 s each on 16 vCPUs (AMD EPYC).", "r²SCAN+rVV10 relaxation of a molecule in our DFT code, with the learned potential PET-MAD choosing the steps, 2 runs (1 to 2 atoms): 20 to 35 s each on 8 vCPUs (AMD EPYC).", "r²SCAN+rVV10 single point of a molecule in our DFT code, with a search for lower electronic states, 2 runs (1 to 2 atoms): 14 to 34 s each on 8 vCPUs (AMD EPYC).", "r²SCAN+rVV10 search for saddles and their ends in our DFT code, with the learned potential PET-MAD choosing the steps (161 atoms): 597 s on 16 vCPUs (AMD EPYC).", "rev-vdW-DF2 single point of a molecule in our DFT code, with a search for lower electronic states, 2 runs (1 to 2 atoms): 9 to 10 s each on 8 vCPUs (AMD EPYC).", "RPBE single point of a molecule in our DFT code, with a search for lower electronic states, 2 runs (1 to 2 atoms): 6 to 7 s each on 8 vCPUs (AMD EPYC).", "HSE06-D3(BJ) single point of a molecule in our DFT code, with a search for lower electronic states, 2 runs (1 to 2 atoms): 8 to 9 s each on 8 vCPUs (AMD EPYC).", "ωB97M-V single point of a molecule in our DFT code, with a search for lower electronic states, 2 runs (1 to 2 atoms): 18 to 25 s each on 8 vCPUs (AMD EPYC).", "rev-vdW-DF2 single point in our DFT code, with a search for lower electronic states (160 atoms): 52 s on 16 vCPUs (AMD EPYC).", "RPBE single point in our DFT code, with a search for lower electronic states (160 atoms): 42 s on 16 vCPUs (AMD EPYC).", "HSE06-D3(BJ) single point in our DFT code, with a search for lower electronic states (160 atoms): 21 s on one H200.", "ωB97M-V single point in our DFT code, with a search for lower electronic states (160 atoms): 59 s on one H100.", "rev-vdW-DF2 single points on 2 structures in our DFT code, with a search for lower electronic states (161 atoms): 157 s on 16 vCPUs (AMD EPYC).", "RPBE single points on 2 structures in our DFT code, with a search for lower electronic states (161 atoms): 131 s on 16 vCPUs (AMD EPYC).", "HSE06-D3(BJ) single points on 2 structures in our DFT code, with a search for lower electronic states (161 atoms): 41 s on one H200.", "ωB97M-V single points on 2 structures in our DFT code, with a search for lower electronic states (161 atoms): 132 s on one H200.", "r²SCAN+rVV10 force constants by finite differences in our DFT code, 3 runs (159 to 161 atoms): 325 to 901 s each on 16 vCPUs (AMD EPYC).", "r²SCAN+rVV10 force constants by finite differences in our DFT code, 2 runs (1 to 2 atoms): 20 to 24 s each on 8 vCPUs (AMD EPYC).", "single points of a molecule or a capped cluster in HSE06-D3(BJ), ωB97M-V, r²SCAN+rVV10, in a triple-zeta basis, in our DFT code, 5 runs (1 to 15 atoms): 3 to 11 s each on 8 vCPUs (AMD EPYC).", "CCSD(T) of a molecule or a capped cluster in a triple-zeta basis, with MP2 in a quadruple-zeta one, in our DFT code, 5 runs (1 to 15 atoms): 2 to 397 s each on 8 vCPUs (AMD EPYC, Intel Xeon)."]}